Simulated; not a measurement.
{"formula": "K2MoCl2F4", "space_group": "C2/m", "property": "Bader charges", "method": {"name": "r²SCAN+U (U = 2.7 eV on Mo), with Bader's analysis of the density", "program": "our DFT code", "known_error": "In our tests on over 100 crystals, our DFT code's and VASP's mean charges of an element differed by 0.01 e in the median, and by about 0.3 e at most, in perchlorates, where our DFT code's match a calculation with all the electrons."}, "notes": ["A Bader charge is not an oxidation state: in a salt it's usually smaller, and in an alloy it also counts how the atoms share the space.", "Our own script averages the atoms' charges, and gives any maximum of the density on a bond between two like atoms of a non-metal or metalloid to those atoms.", "The remaining notes are on the crystal's structure and ground state.", "The gap in r²SCAN+U may be too narrow, but a U on Mo or W can also open a gap in a crystal that is really a metal.", "r²SCAN+U can choose the wrong magnetic order, or give one to a crystal that really has none."], "caution": "The crystal's structure or ground state is in some doubt; see the notes after the results.", "values": {"mean_charges_e": {"K": 0.91, "Mo": 2.45, "Cl": -0.69, "F": -0.72}, "mean_basin_volumes_Å3": {"K": 20.7, "Mo": 11.0, "Cl": 34.8, "F": 16.6}}, "structure": {"cell": {"a": 11.187, "b": 5.874, "c": 7.429, "beta": 110.65}, "sites": [["K", "4i", 0.2559, 0, 0.7833], ["Mo", "2a", 0, 0, 0], ["Cl", "4i", 0.1588, 0, 0.3254], ["F", "8j", 0.0993, 0.2307, 0.9295]], "relaxed_in": "r²SCAN+U (U = 2.7 eV on Mo)", "starting_structure": "a calculated one, made by putting other elements into a structure from the Materials Project or the Crystallography Open Database and relaxing it with the learned potential PET-OMat"}, "ground_state": {"method": "r²SCAN+U", "program": "our DFT code", "energy_above_hull_meV_per_atom": 0, "magnetic_order": "ferromagnetic", "kind_of_order_is_decided_in_this_method": false}, "notes_on_the_results": {"notes": ["The basins leave out 18% of the cell, where the density is under 0.001 electrons per bohr³.", "The remaining notes are on the crystal's structure and ground state.", "The crystal's relaxation moved far from the starting structure.", "The magnetic order is undecided, since the lowest states are too close to rank with confidence.", "The gap depends on the order: in r²SCAN+U and on the same k-points, another state, with opposed spins and no net moment, has a gap that is 0.06 eV wider."]}, "run_times": {"this_property": ["Our DFT code, r²SCAN+U single point with Bader charges (9 atoms, 200 k-points, spin-polarised): 14 s on 16 vCPUs (AMD EPYC)."]}}